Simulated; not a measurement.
{"formula": "CsCl", "space_group": "Pm-3m", "property": "the elastic constants, and the bulk, shear and Young's moduli, in HSE06+D3", "method": {"name": "small strains in HSE06, starting from the crystal as relaxed in HSE06+D3", "program": "dft", "run_in": "HSE06+D3", "as_run": ["The DFT code strained the relaxed crystal in HSE06+D3. Its stresses are corrected for a coarse k-mesh by runs of r²SCAN+rVV10."], "in_general": "The crystal is relaxed in HSE06, with D3 dispersion if its ground state is in HSE06+D3 or has layers, chains or molecules, and strained slightly along each independent direction, in its magnetic order. Each cell's atoms are relaxed on a coarse k-mesh, and r²SCAN's change of stress on a fine one corrects for that, except in magnetic, correlated or nearly gapless insulators. The moduli are Hill's means at 0 K. The DFT code relaxes the crystal and each strained cell's atoms, and gives the stresses. Our own scripts combine them and fit the constants."}, "notes": ["The DFT code strained the relaxed crystal in HSE06+D3. Its stresses are corrected for a coarse k-mesh by runs of r²SCAN+rVV10."], "values": {"bulk_modulus_in_HSE06+D3_in_GPa": 20, "shear_modulus_in_HSE06+D3_in_GPa": 12, "Young's_modulus_in_HSE06+D3_in_GPa": 30}, "structure": {"cell": {"a": 4.069}, "sites": [["Cs", "1a", 0, 0, 0], ["Cl", "1b", 0.5, 0.5, 0.5]], "relaxed_in": "HSE06+D3", "starting_structure": "a measured one from the Crystallography Open Database"}, "notes_on_the_results": {"notes": ["Elastic constants in GPa (atoms relaxed under strains of about 1%): C₁₁ = 39.0, C₁₂ = 9.8, C₄₄ = 10.5.", "A polycrystal, by Hill's mean: bulk modulus 19.5 GPa, shear modulus 12.0 GPa, Young's modulus 29.8 GPa, Poisson's ratio 0.25.", "Held at the hybrid's lattice and not its own, and with its atoms relaxed, r²SCAN+rVV10 gives a bulk modulus of 22.5 GPa and a shear modulus of 13.5 GPa."]}, "run_times": {"this_calculation": ["r²SCAN+rVV10 relaxation in a fixed cell for the elastic constants, 3 runs (2 atoms, 256 k-points, 1 step): 3 to 13 s each on 4 vCPUs (Intel Xeon), summing to 29 s.", "HSE06+D3 relaxation in a fixed cell for the elastic constants, 2 runs (2 atoms, 54 k-points, 1 step): 4 to 6 s each on 16 vCPUs (Intel Xeon).", "r²SCAN+rVV10 single point for the elastic constants, 4 runs (2 atoms): from 3 s (256 k-points) to 8 s (54 k-points) on 4 vCPUs (Intel Xeon), summing to 22 s.", "Together these used 6.1 vCPU-minutes."]}}